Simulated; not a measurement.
{"formula": "Pd2Ag", "space_group": "I4/mmm", "property": "optical response and colour of a metal", "method": {"name": "r²SCAN", "program": "dft", "known_error": "In our tests on 21 metals, its reflectance near 633 nm missed the measured one by 4 percentage points in the median, but by 19 to 28 in copper, TiN and AuAl₂, and in an earlier test by 38 in VN."}, "notes": ["The spectrum is that of independent particles, without local fields or spin–orbit coupling. The free electrons' damping isn't calculated, but taken as 0.1 eV. The transitions between bands are smeared by 0.1 eV, and their lifetimes, which would smooth peaks and dips, are left out.", "A reflectance is a flat surface's at normal incidence, and the colour is that of its mirror reflection in daylight. They and ε are means over polarisations. The film is free-standing and has that mean ε, and the sunlight is AM1.5G. The sphere is far smaller than the wavelength, and a value for a range is a mean over photon energy.", "r²SCAN puts the filled d bands of Ag too high, so any transitions from them begin too low, in a true metal by some tenths of an eV.", "The lowest plasmon is taken as the first energy at which ε₁ rises through zero with an ε₂ under 2, or under 5 if that zero is sharp. The strongest peak of energy loss can lie far higher."], "values": {"unscreened_plasma_energy_of_free_electrons_eV": 5.86, "least_unscreened_plasma_energy_over_polarisations_eV": 5.29, "polarisation_of_plasmon_and_onset": "across c", "lowest_plasmon_eV": 7.09, "interband_onset_eV": null, "reflectance_percent": {"450 nm": 55, "550 nm": 62, "633 nm": 65, "650 nm": 66}, "permittivity_at_633_nm": {"ε1": -10, "ε2": 17}, "interband_ε2": {"0.5 eV": 53, "0.75 eV": 48, "1 eV": 37, "1.25 eV": 26, "1.5 eV": 24, "2 eV": 16, "3 eV": 9.8, "5 eV": 4.8}, "plasmonic_quality_−ε1/ε2_at_633_nm": 0.59, "colour_CIELAB": {"L*": 83, "a*": 0, "b*": 6, "C*": 6}, "sunlight_absorbed_by_an_opaque_piece_percent": 32, "daylight_through_a_10_nm_film_percent": 28, "width_of_hyperbolic_range_eV": 0.0, "absorption_of_a_small_sphere_in_water_um2_per_um3": {"400 to 700 nm": 20, "700 to 1350 nm": 4.4}, "mean_interband_ε2_from_800_to_2500_nm": 37}, "structure": {"cell": {"a": 2.775, "c": 12.18}, "sites": [["Pd", "4e", 0, 0, 0.3306], ["Ag", "2a", 0, 0, 0]], "relaxed_in": "r²SCAN", "starting_structure": "a calculated one from the Alexandria database"}, "ground_state": {"method": "r²SCAN", "program": "dft", "energy_above_hull_meV_per_atom": 12, "magnetic_order": "none"}, "notes_on_the_results": {"notes": ["The free electrons' plasma energy is 5.86 eV (6.1 across c and 5.3 along c). The plasmon is given for light polarised across c, where the crystal conducts best. With the transitions between bands, the lowest plasmon lies at 7.09 eV, where that polarisation's ε₁ rises through zero and ε₂, with the free electrons' part, is 1.9. By axis, the lowest plasmons are: 7.09 eV across c and 7.25 eV along c.", "For light polarised across c, the ε₂ of the transitions between bands is already over 1 at 0.3 eV, the lowest energy that is looked at, so no onset is given. A clear window, in which it stays under 1 just above the plasmon, is looked for only where the plasmon lies under 5 eV.", "At 633 nm, depending on the polarisation, it reflects 67% across c and 63% along c, a contrast of 4 points.", "The absorption of a small sphere of it in water has no strong, clear peak between 0.5 and 5 eV, but rises to 104 μm² per μm³ by 5 eV. The sphere's plasmon needs ε₁ near −3.5 and a small ε₂.", "From 7.10 eV to 7.25 eV, ε₁ is negative for one polarisation and positive for another. But to count as hyperbolic it has to be larger in size than ε₂ in both, and no such range is 0.05 eV wide. Within that stretch it comes nearest at 7.17 eV, where ε is 0.10 + 1.9i across c and −0.10 + 1.9i along c."]}, "run_times": {"this_property": ["r²SCAN single point with independent-particle optics (3 atoms, 1,600 k-points, 25 empty bands): 4.0 min on 4 vCPUs (AMD EPYC)."]}}